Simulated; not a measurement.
{"series": "Permittivity and gap: perovskite CaTiO₃ with 1 M for Ti and 2 Ta for Ti in 8 formula units, in the lowest arrangement found, stress-free", "what_changes": "M", "about": "These values are gathered from the members' own records, and the series may have further members that aren't given here. A pair of members is compared in the methods that have both. The methods disagree on it if two put it in opposite orders, each by more than any stated margin, and it's otherwise too close to tell if one is within that margin. Signs are counted likewise. A percentage is null where the mean size is within the margin. Agreement between methods doesn't show that they're right.", "quantities": [{"quantity": "1000 over the mean static permittivity", "methods_and_checks": ["DFT in VASP at 0 K, in small ordered cells, from structures that the learned potential PET-MAD proposed. Each functional has its own relaxations. A ferroelectric cell's permittivity is that of one frozen domain. So a dopant or strain that makes it more polar can lower it here, and yet raise it at room temperature, by bringing the Curie point nearer. No such permittivity has a check against measurements. Of the checks against measurements that bear on such cells, r²SCAN+rVV10 passed 2 and missed 3, as the members' records say. It missed the check of changes with doping and alloying. A doped cell is one arrangement in one shape of cell, either of which can decide the sign of a change. Undoped CaTiO₃'s permittivity in r²SCAN+rVV10 is about 290 to 590 along its axes, against a measured 170 at room temperature (quoted by Železný and others)."], "members": [{"member": "Mg", "note": "As the cell repeats, its added Mg and Ta atoms form endless sheets of sites under 4 Å apart. By formal charges, its ions' shifts give a polarisation in µC/cm² of 4.6 in r²SCAN+rVV10, 4.9 in PBEsol and 3.6 in the LDA. Its own record lists a doubt.", "r²SCAN+rVV10": 8.6, "LDA": 8.6}, {"member": "Zn", "note": "As the cell repeats, its added Zn and Ta atoms form endless sheets of sites under 4 Å apart. By formal charges, its ions' shifts give a polarisation in µC/cm² of 4.6 in r²SCAN+rVV10, 5 in PBEsol and 3.7 in the LDA. Its own record lists a doubt.", "PBEsol": 7.9}]}, {"quantity": "the permittivity between fields of ±1 MV/cm along the most polarisable axis", "methods_and_checks": ["DFT in VASP at 0 K, in small ordered cells, from structures that the learned potential PET-MAD proposed. Each functional has its own relaxations. Of the checks against measurements that bear on such cells, r²SCAN+rVV10 passed none and missed 1, as the members' records say. A doped cell is one arrangement in one shape of cell, either of which can decide the sign of a change."], "members": [{"member": "Mg", "note": "As the cell repeats, its added Mg and Ta atoms form endless sheets of sites under 4 Å apart. The field switches it in r²SCAN+rVV10 and PBEsol. Its own record lists a doubt.", "r²SCAN+rVV10": 122.0, "PBEsol": 132.0, "LDA": 99.1}, {"member": "Zn", "note": "As the cell repeats, its added Zn and Ta atoms form endless sheets of sites under 4 Å apart. Its own record lists a doubt.", "PBEsol": 137.0}]}, {"quantity": "the gap, in eV", "methods_and_checks": ["DFT in VASP at 0 K, in small ordered cells, from structures that the learned potential PET-MAD proposed. Each functional has its own relaxations, but for the hybrids and any G₀W₀, which are on the r²SCAN+rVV10 structures. Of the checks against measurements that bear on such cells, HSE06 passed 1 and missed none, as the members' records say. A doped cell is one arrangement in one shape of cell, either of which can decide the sign of a change."], "members": [{"member": "Mg", "note": "As the cell repeats, its added Mg and Ta atoms form endless sheets of sites under 4 Å apart. Its own record lists a doubt.", "r²SCAN+rVV10": 2.77, "PBEsol": 2.39, "LDA": 2.31, "HSE06": 3.93, "dielectric-dependent hybrid": 4.05}, {"member": "Zn", "note": "As the cell repeats, its added Zn and Ta atoms form endless sheets of sites under 4 Å apart. Its own record lists a doubt.", "r²SCAN+rVV10": 2.03, "PBEsol": 1.72, "LDA": 1.57, "HSE06": 3.33, "dielectric-dependent hybrid": 3.4}], "agreement": {"margin": 0.02, "all methods": {"on_each_member's_sign": {"agree": 2, "disagree": 0}, "on_each_pair's_order": {"agree": 1, "disagree": 0}}, "PBEsol against r²SCAN+rVV10": {"on_each_member's_sign": {"agree": 2, "disagree": 0}, "on_each_pair's_order": {"agree": 1, "disagree": 0}, "mean_difference": -0.345, "mean_absolute_difference_as_percent_of_the_mean_size": 14.4, "mean_absolute_difference_in_changes_between_members_as_percent_of_their_mean_size": 9.5}, "LDA against r²SCAN+rVV10": {"on_each_member's_sign": {"agree": 2, "disagree": 0}, "on_each_pair's_order": {"agree": 1, "disagree": 0}, "mean_difference": -0.46, "mean_absolute_difference_as_percent_of_the_mean_size": 19.2, "mean_absolute_difference_in_changes_between_members_as_percent_of_their_mean_size": 0.0}, "HSE06 against r²SCAN+rVV10": {"on_each_member's_sign": {"agree": 2, "disagree": 0}, "on_each_pair's_order": {"agree": 1, "disagree": 0}, "mean_difference": 1.23, "mean_absolute_difference_as_percent_of_the_mean_size": 51.3, "mean_absolute_difference_in_changes_between_members_as_percent_of_their_mean_size": 18.9}, "dielectric-dependent hybrid against r²SCAN+rVV10": {"on_each_member's_sign": {"agree": 2, "disagree": 0}, "on_each_pair's_order": {"agree": 1, "disagree": 0}, "mean_difference": 1.32, "mean_absolute_difference_as_percent_of_the_mean_size": 55.2, "mean_absolute_difference_in_changes_between_members_as_percent_of_their_mean_size": 12.2}}}]}